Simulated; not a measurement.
{"material": "Nb(110) on TaN(10−11) (ε-TaN structure)", "family": "metal films on ceramics with which they would react", "design": {"metal": "Nb(110)", "substrate": "epsilon-TaN(10-11)"}, "interface": "Nb(110) on TaN(10−11) (ε-TaN structure)", "metal_structure": "bcc", "model": "A clean film on a clean face, at 0 K. It is strained to a common cell with at least six of its atoms to a layer, and never to a smaller one or a multiple of that, even where the two lattices match, so it usually meets the face at many different sites. The work of adhesion is the work to part them, or twice the metal's surface energy if that is less. The contact angle follows from it by the Young–Dupré equation.", "method": "r²SCAN+rVV10 with PAW at 450 eV, in the DFT code. The learned potential PET-MAD searched for the face's reconstruction and the film's placing, and DFT relaxed the lowest that it found, with the ceramic's lower half held and the film's outer layers rigid. There is no dipole correction. Each material's crystal and surface energy, and an insulator's band edges, were calculated once beforehand, and aren't among this design's timed runs.", "check_against_measurements": {"summary": "This method failed its check. On 45 pairs that would react, changes in the work of adhesion were 1.3 J/m² from those of liquid drops, mostly read at second hand, where 0.45 was allowed and predicting none gives 0.94. Under half of the large changes had the right sign. The drops' works were divided by 0.78, for temperature. A real drop lies on the products of its reaction, while this film lies on the unreacted crystal. The angle was not scored, and the height and any barrier are unchecked.", "properties": {}}, "known_limit": "The work to part is the strained film's, while the metal's surface energy is the unstrained one. The contact angle, the cap on the work of adhesion and any interface energy therefore mix the two, and may be biased where the strain changes the film's area by over 5%, as it does in this cell. The size of that bias wasn't calculated.", "work_of_adhesion_J_per_m2": 4.08, "work_to_part_J_per_m2": 4.08, "work_to_part_before_sides_relax_J_per_m2": 5.17, "work_to_part_by_PET_MAD_J_per_m2": 3.62, "given_back_as_sides_relax_J_per_m2": {"film": 0.61, "ceramic": 0.49}, "contact_angle_degrees": 50, "metal_surface_energy_J_per_m2": 2.48, "ceramic_surface_energy_mean_of_both_faces_J_per_m2": 2.94, "first_layer_above_highest_ceramic_atom_angstrom": 1.37, "first_layer_to_nearest_ceramic_atom": {"Nb–N": {"least_angstrom": 2.14, "mean_angstrom": 2.4, "film_atoms": 10, "film_atoms_near_the_least": 8, "near_means_within_angstrom": 0.35}, "Nb–Ta": {"least_angstrom": 2.54, "mean_angstrom": 2.83, "film_atoms": 10, "film_atoms_near_the_least": 6, "near_means_within_angstrom": 0.35}}, "in_the_top_angstrom_of_a_cell_of_the_bare_face": "2 N and 2 Ta", "area_angstrom2": 83.3, "film_principal_strains": [0.0469, 0.0361], "angle_as_laid_between_film_shortest_in_plane_bond_and_face_shortest_repeat_degrees": 45.9, "k_mesh": [4, 2, 1], "crystals": ["TaN is indexed in P-62m, with a = 5.189 Å, c = 2.904 Å, as DFT relaxed it. It started from the Crystallography Open Database's entry 2106407, which PET-MAD relaxed first."], "structure_relaxed_by_PET_MAD": {"cell_angstrom": [[-3.682, -4.669, 0.0], [10.474, -9.338, 0.0], [0.0, 0.0, 28.603]], "elements": ["N", "N", "N", "Ta", "Ta", "Ta", "Ta", "Ta", "Ta", "N", "N", "N", "Ta", "Ta", "Ta", "N", "N", "N", "N", "N", "N", "Ta", "Ta", "Ta", "Ta", "Ta", "Ta", "N", "N", "N", "Ta", "Ta", "Ta", "N", "N", "N", "N", "N", "N", "Ta", "Ta", "Ta", "Ta", "Ta", "Ta", "N", "N", "N", "Ta", "Ta", "Ta", "N", "N", "N", "N", "N", "N", "Ta", "Ta", "Ta", "Ta", "Ta", "Ta", "N", "N", "N", "Ta", "Ta", "Ta", "N", "N", "N", "Nb", "Nb", "Nb", "Nb", "Nb", "Nb", "Nb", "Nb", "Nb", "Nb", "Nb", "Nb", "Nb", "Nb", "Nb", "Nb", "Nb", "Nb", "Nb", "Nb", "Nb", "Nb", "Nb", "Nb", "Nb", "Nb", "Nb", "Nb", "Nb", "Nb", "Nb", "Nb", "Nb", "Nb", "Nb", "Nb", "Nb", "Nb", "Nb", "Nb"], "positions_angstrom": [[2.119, -2.95, 5.5], [6.647, -12.288, 5.5], [4.383, -7.619, 5.5], [2.498, -7.481, 6.058], [0.234, -2.812, 6.058], [4.762, -12.15, 6.058], [-0.659, -6.09, 6.386], [7.552, -10.759, 6.386], [5.288, -6.09, 6.386], [4.543, -4.224, 6.328], [-1.403, -4.224, 6.328], [6.807, -8.893, 6.328], [2.479, -4.6, 6.712], [-3.467, -4.6, 6.712], [4.743, -9.269, 6.712], [1.165, -6.317, 7.314], [-1.099, -1.648, 7.314], [3.429, -10.986, 7.314], [3.079, -8.29, 7.854], [0.815, -3.621, 7.854], [9.025, -8.29, 7.854], [0.981, -8.174, 8.384], [-1.283, -3.505, 8.384], [6.928, -8.174, 8.384], [1.694, -2.048, 8.793], [6.222, -11.386, 8.793], [3.958, -6.717, 8.793], [-2.885, -4.896, 8.791], [5.325, -9.565, 8.791], [3.061, -4.896, 8.791], [0.986, -5.292, 9.193], [9.197, -9.962, 9.193], [3.25, -9.962, 9.193], [-0.213, -7.003, 9.752], [7.998, -11.672, 9.752], [5.734, -7.003, 9.752], [1.663, -8.956, 10.308], [-0.615, -4.33, 10.278], [7.616, -8.948, 10.297], [3.236, -4.205, 10.858], [-2.715, -4.208, 10.817], [5.534, -8.841, 10.857], [2.551, -7.417, 11.298], [0.244, -2.775, 11.244], [4.814, -12.064, 11.279], [1.638, -5.625, 11.288], [-0.622, -0.945, 11.218], [3.944, -10.238, 11.27], [-0.462, -6.016, 11.658], [7.786, -10.63, 11.64], [5.545, -5.938, 11.672], [2.006, -3.083, 12.182], [6.609, -12.363, 12.16], [4.356, -7.646, 12.21], [-2.1, -5.063, 12.66], [6.247, -9.573, 12.776], [3.924, -4.921, 12.744], [1.749, -4.934, 13.374], [9.966, -9.566, 13.282], [4.137, -9.501, 13.338], [1.153, -8.076, 13.819], [-1.216, -3.492, 13.614], [7.176, -7.999, 13.79], [0.1, -6.318, 13.719], [8.466, -10.961, 13.714], [6.232, -6.178, 13.745], [1.617, -2.051, 14.004], [6.446, -11.332, 14.017], [4.117, -6.581, 14.061], [3.083, -8.301, 14.794], [0.465, -3.767, 14.703], [9.037, -8.309, 14.854], [13.185, -19.517, 15.889], [10.694, -18.59, 16.303], [15.277, -17.394, 16.332], [12.676, -16.27, 16.337], [10.229, -14.937, 15.811], [7.04, -13.906, 16.067], [8.257, -17.375, 16.525], [8.849, -11.656, 16.109], [15.91, -20.555, 16.41], [14.285, -23.01, 16.334], [13.974, -21.123, 18.486], [11.209, -20.168, 18.525], [15.823, -18.746, 18.602], [13.025, -17.866, 18.559], [10.32, -16.764, 18.508], [7.429, -15.789, 18.521], [12.108, -14.485, 18.58], [9.333, -13.5, 18.427], [6.446, -12.687, 18.522], [8.258, -10.355, 18.503], [13.57, -19.414, 20.772], [10.738, -18.481, 20.772], [15.411, -17.08, 20.772], [12.58, -16.146, 20.772], [9.748, -15.212, 20.772], [6.917, -14.278, 20.772], [7.907, -17.547, 20.772], [8.758, -11.944, 20.772], [16.401, -20.348, 20.772], [14.56, -22.683, 20.772], [14.065, -21.049, 23.102], [11.234, -20.115, 23.102], [15.906, -18.714, 23.102], [13.075, -17.78, 23.102], [10.243, -16.846, 23.102], [7.412, -15.913, 23.102], [12.085, -14.512, 23.102], [9.253, -13.578, 23.102], [6.422, -12.644, 23.102], [8.263, -10.31, 23.102]]}, "structure_relaxed_by_DFT": {"cell_angstrom": [[-3.682, -4.669, 0.0], [10.474, -9.338, 0.0], [0.0, 0.0, 28.603]], "elements": ["N", "N", "N", "Ta", "Ta", "Ta", "Ta", "Ta", "Ta", "N", "N", "N", "Ta", "Ta", "Ta", "N", "N", "N", "N", "N", "N", "Ta", "Ta", "Ta", "Ta", "Ta", "Ta", "N", "N", "N", "Ta", "Ta", "Ta", "N", "N", "N", "N", "N", "N", "Ta", "Ta", "Ta", "Ta", "Ta", "Ta", "N", "N", "N", "Ta", "Ta", "Ta", "N", "N", "N", "N", "N", "N", "Ta", "Ta", "Ta", "Ta", "Ta", "Ta", "N", "N", "N", "Ta", "Ta", "Ta", "N", "N", "N", "Nb", "Nb", "Nb", "Nb", "Nb", "Nb", "Nb", "Nb", "Nb", "Nb", "Nb", "Nb", "Nb", "Nb", "Nb", "Nb", "Nb", "Nb", "Nb", "Nb", "Nb", "Nb", "Nb", "Nb", "Nb", "Nb", "Nb", "Nb", "Nb", "Nb", "Nb", "Nb", "Nb", "Nb", "Nb", "Nb", "Nb", "Nb", "Nb", "Nb"], "positions_angstrom": [[2.119, -2.95, 5.5], [6.647, -12.288, 5.5], [4.383, -7.619, 5.5], [2.498, -7.481, 6.058], [0.234, -2.812, 6.058], [4.762, -12.15, 6.058], [-0.659, -6.09, 6.386], [7.552, -10.759, 6.386], [5.288, -6.09, 6.386], [4.543, -4.224, 6.328], [-1.403, -4.224, 6.328], [6.807, -8.893, 6.328], [2.479, -4.6, 6.712], [-3.467, -4.6, 6.712], [4.743, -9.269, 6.712], [1.165, -6.317, 7.314], [-1.099, -1.648, 7.314], [3.429, -10.986, 7.314], [3.079, -8.29, 7.854], [0.815, -3.621, 7.854], [9.025, -8.29, 7.854], [0.981, -8.174, 8.384], [-1.283, -3.505, 8.384], [6.928, -8.174, 8.384], [1.694, -2.048, 8.793], [6.222, -11.386, 8.793], [3.958, -6.717, 8.793], [-2.885, -4.896, 8.791], [5.325, -9.565, 8.791], [3.061, -4.896, 8.791], [0.986, -5.292, 9.193], [9.197, -9.962, 9.193], [3.25, -9.962, 9.193], [-0.213, -7.003, 9.752], [7.998, -11.672, 9.752], [5.734, -7.003, 9.752], [1.66, -8.964, 10.291], [-0.617, -4.332, 10.27], [7.608, -8.958, 10.283], [3.24, -4.204, 10.849], [-2.711, -4.206, 10.806], [5.529, -8.841, 10.838], [2.552, -7.41, 11.267], [0.258, -2.772, 11.221], [4.808, -12.064, 11.253], [1.638, -5.609, 11.268], [-0.627, -0.938, 11.199], [3.935, -10.227, 11.244], [-0.462, -6.013, 11.647], [7.783, -10.638, 11.628], [5.539, -5.938, 11.655], [2.018, -3.076, 12.176], [6.598, -12.379, 12.149], [4.359, -7.654, 12.186], [-2.094, -5.046, 12.635], [6.235, -9.578, 12.742], [3.935, -4.933, 12.723], [1.765, -4.93, 13.368], [9.972, -9.567, 13.262], [4.136, -9.491, 13.318], [1.156, -8.07, 13.768], [-1.209, -3.497, 13.604], [7.148, -8.006, 13.753], [0.13, -6.304, 13.69], [8.482, -10.964, 13.674], [6.247, -6.176, 13.698], [1.643, -2.02, 13.993], [6.463, -11.321, 13.99], [4.154, -6.587, 14.051], [3.092, -8.298, 14.745], [0.5, -3.75, 14.657], [9.035, -8.304, 14.808], [13.149, -19.493, 15.85], [10.619, -18.556, 16.257], [15.34, -17.408, 16.276], [12.679, -16.333, 16.309], [10.258, -14.887, 15.795], [7.054, -13.875, 16.034], [8.214, -17.266, 16.526], [8.849, -11.648, 16.094], [16.033, -20.556, 16.365], [14.322, -22.966, 16.315], [13.94, -21.13, 18.45], [11.196, -20.176, 18.467], [15.804, -18.757, 18.523], [13.015, -17.884, 18.499], [10.317, -16.787, 18.458], [7.358, -15.822, 18.501], [12.084, -14.495, 18.502], [9.287, -13.545, 18.368], [6.398, -12.7, 18.49], [8.208, -10.39, 18.448], [13.529, -19.44, 20.662], [10.698, -18.506, 20.662], [15.37, -17.105, 20.662], [12.539, -16.171, 20.662], [9.708, -15.238, 20.662], [6.876, -14.304, 20.662], [7.866, -17.572, 20.662], [8.718, -11.969, 20.662], [16.361, -20.373, 20.662], [14.519, -22.708, 20.662], [14.024, -21.074, 22.992], [11.193, -20.14, 22.992], [15.866, -18.739, 22.992], [13.034, -17.805, 22.992], [10.203, -16.872, 22.992], [7.371, -15.938, 22.992], [12.044, -14.537, 22.992], [9.213, -13.603, 22.992], [6.381, -12.67, 22.992], [8.222, -10.335, 22.992]]}, "notes_on_the_results": {"warnings": ["The ceramic's top, from which the height is taken, is at its highest N, and 0.28 Å above the bare face's. Of the atoms in its outer 1 Å, 3 of 6 N have risen by 0.13 to 0.28 Å and 2 of 6 Ta have risen by 0.11 to 0.13 Å. The rest have kept their heights within 0.1 Å.", "By PET-MAD's energies of known phases, these two would react, by 0.15 eV an atom. This is their contact before any new phase has grown."]}, "run_times": ["search of a film's placings with PET-MAD (112 atoms): 77 s on 16 vCPUs (AMD EPYC).", "r²SCAN+rVV10 relaxation of a slab, 5 runs (40 to 112 atoms): 47 to 704 s each on 16 vCPUs (Intel Xeon)."]}